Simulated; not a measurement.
{"formula": "AgGeSbO5", "space_group": "C2/c", "property": "point defect", "of": {"defect": "Si on Sb's site"}, "method": {"name": "HSE06 supercell at one k-point, with the atoms held where r²SCAN left them after a search in PBEsol, and corrected for its size", "program": "VASP 6.6.1, with our DFT code for the band gap and the permittivities, and pydefect 0.10.1 for the correction", "known_error": "Only two deep acceptors' levels were checked, which were 0.06 and 0.13 eV deeper than measured; it binds localised holes less deeply than our study in r²SCAN, by up to 2 eV in the widest gaps."}, "notes": ["Charges from +1 to −1 were calculated, in a supercell of 80 atoms whose images lie 10.3 Å apart. There, at one mean-value k-point, away from Γ, VASP relaxed nine defect structures with PBEsol, and then, with r²SCAN, the best at each charge that the defect held. A relaxation stops, often at its first step in the second functional, once it is predicted to gain under 4 meV more in the first or 8 meV in the second, and that gain is counted. One that runs out of steps may have up to 50 meV left. The size correction (after Kumagai and Oba) uses a static permittivity of 9.2 to 12.0 by axis.", "Only the nearest neighbours are listed, so longer bonds may be left out.", "The remaining notes are on the crystal's structure and ground state.", "r²SCAN puts Cu's and Ag's filled d levels too high, so such a compound's gap is typically 0.8 to 1.5 eV too narrow, and can close."], "values": {"host_band_gap_eV": 2.1, "stable_charges": [0, -1], "further_charges_may_be_stable": true, "transition_levels": [{"charges": "0/-1", "above_valence_band_eV": 0.62, "below_conduction_band_eV": 1.48}]}, "structure": {"cell": {"a": 6.84, "b": 8.999, "c": 7.301, "beta": 115.1}, "sites": [["Ag", "4e", 0, 0.3361, 0.25], ["Ge", "4e", 0, 0.6876, 0.25], ["Sb", "4a", 0, 0, 0], ["O", "4e", 0, 0.0754, 0.25], ["O", "8f", 0.1061, 0.2003, 0.6164], ["O", "8f", 0.1964, 0.4319, 0.9195]], "relaxed_in": "r²SCAN", "starting_structure": "a calculated one from the Alexandria database"}, "ground_state": {"method": "r²SCAN", "program": "our DFT code", "energy_above_hull_meV_per_atom": 17, "magnetic_order": "none"}, "notes_on_the_results": {"notes": ["VASP then ran HSE06 on three of the defect's structures and on the perfect cell, with the atoms held. Those are the states that were stable in r²SCAN or might become so, and the hybrid hasn't tested any other charge. The valence-band top is the perfect cell's highest level, moved by r²SCAN's step from its k-point to the true top, and the gap of 2.1 eV is HSE06's by our DFT code. These values leave out spin–orbit coupling, which narrows the ground state's gap by 0.05 eV.", "As the Fermi level rises through the gap, the defect's charge goes from 0 to −1. (0/−1) lies 0.62 eV above the valence-band top and 1.48 eV below the conduction-band bottom. No positive state was found to be stable in the gap (but no starting structure put a second hole into the first one's distortion).", "Counting from the valence-band top, the study from r²SCAN's energies, in the same gap, has (0/−1) at 1.20 eV. That study's energy at a charge of 0 isn't plain r²SCAN's, whose self-interaction tends to spread a carrier. The trapped hole's energy is taken from its orbital, as calculated in the same structure without that carrier.", "At a charge of −1, it has 6 O at 1.78 to 1.83 Å, where Sb had 6 O at 1.95 to 2.00 Å. At a charge of 0, with one unpaired electron and 45% of the atoms' spin on one Ag, it has 6 O at 1.78 to 1.89 Å, where Sb had 6 O at 1.95 to 2.00 Å.", "With self-interaction taken out, the study in r²SCAN traps a hole 1.20 eV from the valence-band top, at a charge of 0. Methods can differ by half an eV or more on such a carrier, even on one structure."]}, "run_times": {"this_property": ["Our DFT code, r²SCAN single point (16 atoms, 48 k-points): 9 s on 4 vCPUs (Intel Xeon).", "Our DFT code, HSE06 single point with band energies (16 atoms, 84 k-points, bands at 2 k-points): 87 s on 16 vCPUs (AMD EPYC).", "Our DFT code, r²SCAN single point with band energies (16 atoms, 100 k-points, bands at 4 k-points): 13 s on 4 vCPUs (Intel Xeon).", "Our DFT code, r²SCAN DFPT Γ-point phonons, permittivity and Born charges with their ground state (16 atoms, 120 k-points, further k-points of its own for the field's response): 1.9 min on 16 vCPUs (AMD EPYC).", "pydefect, finite-size charge corrections, 17 runs: 2 to 3 s each on 4 vCPUs (AMD EPYC), summing to 39 s.", "Its runs, timed or not, include those on the perfect crystal, and the semilocal search for the defect's structures."]}}